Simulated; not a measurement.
{"material": "amorphous SiO₂/largely crystalline HfO₂ with an oxide layer of 50% In and 50% Sn", "family": "dipole layers between amorphous silica and largely crystalline hafnia", "design": {"dopant": "Sn", "codopant": "In", "share": 50}, "added_cations_1e14_per_cm2": {"In": 3.63, "Sn": 3.63}, "method": "Learned potentials made this structure. NEP89 quenched the two films, and PET-MAD relaxed them, and then, with every mass set to 25 u, melted the middle of the stack at 5000 K, held it at 3200 K for 4.5 ps, cooled it to 1400 K in 9 ps and then to 100 K, and relaxed it. r²SCAN at 500 eV (PAW, Γ point, dipole correction) then relaxed it for up to 12 steps, towards 0.12 eV/Å. Atoms tagged 0 stayed where the potentials put them, and those tagged 2 moved as one body. The undoped stacks' and crystalline oxides' values were calculated beforehand in the DFT code, with the same PAW files. A threshold shift is the vacuum step of a blank, which is the same stack with a layer of HfO₂, less this stack's.", "check_against_measurements": "This method missed its check: for six elements, differences between mean shifts were 0.32 V off, where 0.25 was allowed and predicting no change gives 0.44. That supports a large change's direction, and not its size. The other quantities are unchecked. No measured shift was compared for In. No measured shift was compared for Sn.", "limits": "There is no silicon channel, gate metal or fixed charge, and the layer was put at the interface by hand. The potentials have no explicit long-range electrostatics. PET-MAD's energies favour large dipoles more than r²SCAN's do, so it probably exaggerates differences between layers. The slab's free faces can set its gap. The melt's height is fixed by an assumed volume for each oxide, which the added thickness mostly repeats.", "note": "This is one small glass. Its step scatters from glass to glass by 0.6 to 1.2 V, depending on the layer, so only the mean of many is a prediction. A state's shares are as the DFT code divides it among the atoms, and another division would give other shares.", "zero_of_the_shifts": "The blank only adds HfO₂ to HfO₂, which should shift nothing, yet its vacuum step lies 0.26 ± 0.05 V from that of the stack with no layer, for an unknown cause. So the zero of these shifts is unsure by about that much, and those from the blank were mostly more negative than the measured ones. This layer's mean shift is negative from the blank and positive from the stack with no layer, so the calculation doesn't show which way it moves a threshold.", "threshold_shift_of_all_cells_V": {"mean": -0.106, "standard_error": 0.069, "cells": 125, "mean_from_the_stack_with_no_layer": 0.149}, "r2SCAN": {"vacuum_step_hafnia_less_silica_eV": -1.977, "slab_gap_eV": 2.786, "highest_filled_state_shares": {"O": 0.95, "Si": 0.0, "Hf": 0.05, "Sn": 0.0, "In": 0.0}, "lowest_empty_state_shares": {"O": 0.58, "Si": 0.01, "Hf": 0.05, "Sn": 0.21, "In": 0.14}, "threshold_shift_V": 0.301, "largest_force_left_eV_per_angstrom": 0.119, "dopants": {"In": {"effective_coordination_number": 5.11, "oxygen_bond_angstrom": 2.137, "share_of_its_oxygens_on_Si": 0.27, "share_of_its_oxygens_on_Hf": 0.4}, "Sn": {"effective_coordination_number": 4.95, "oxygen_bond_angstrom": 2.027, "share_of_its_oxygens_on_Si": 0.06, "share_of_its_oxygens_on_Hf": 0.72}}, "Si_O_Si_bridges": 46, "oxygens_on_one_Si": 4, "O_O_bonds": 0}, "structure_from_the_learned_potentials": {"cell_angstrom": [10.5, 10.5, 29.0], "elements": "O O O O Si O O Si Si Si O O Si O O O O Si Si O O O O O Si Si O Si O O O O O Si Si Si O Si Si Si Si O O O O O O Si O O O O O O O O O O Si Si Si O O Si O O Si O O O Si O O O Hf O O Hf O O O Hf O O Hf O Hf Hf O O O O Hf Hf Hf O O O Hf Hf O O O O O O O Hf Hf Hf Hf O O Hf Hf O O O O Hf O O Hf Hf O Hf O Hf O O O Hf O O O O O O Hf O O O O O O Sn O Sn In Sn Sn O O O O O O O O O In O In O O In", "tags": "0100101111100111011011101001101010000000011100100110101000010000011011102121121212222122211211122112222222111111122211111211211212121212222212111111111111111111111111", "positions_angstrom": [[6.782, 2.084, 7.451], [9.494, 8.372, 10.892], [2.41, 1.189, 8.249], [6.141, 0.869, 5.212], [1.784, 6.965, 11.483], [6.708, 7.78, 6.48], [5.691, 7.336, 12.15], [10.446, 1.058, 11.471], [10.352, 5.449, 9.762], [6.549, 8.698, 11.78], [2.395, 3.308, 12.205], [4.824, 8.987, 5.333], [7.979, 6.825, 6.898], [2.008, 7.257, 15.47], [5.047, 5.982, 9.778], [0.948, 6.584, 10.158], [10.348, 5.186, 8.133], [2.411, 0.369, 9.652], [8.489, 7.568, 9.868], [9.706, 1.882, 7.854], [1.366, 0.942, 10.706], [7.644, 8.931, 12.905], [8.858, 6.002, 10.182], [5.014, 4.557, 7.649], [5.171, 0.883, 11.009], [10.426, 5.354, 6.518], [1.465, 5.712, 6.066], [0.809, 3.827, 12.292], [2.137, 9.323, 9.267], [2.702, 5.34, 8.344], [0.208, 4.262, 10.802], [10.083, 3.88, 5.962], [10.47, 2.388, 12.354], [9.359, 0.531, 8.688], [7.016, 2.098, 5.839], [4.957, 0.007, 5.94], [5.346, 5.989, 5.39], [6.513, 0.741, 8.308], [1.21, 9.049, 7.972], [5.143, 7.518, 6.0], [9.977, 2.309, 6.308], [7.073, 8.254, 10.291], [10.166, 10.345, 12.509], [1.258, 8.347, 12.103], [9.336, 6.486, 6.023], [7.905, 10.429, 8.327], [3.821, 0.424, 10.333], [2.366, 6.455, 7.217], [0.948, 1.643, 5.973], [5.683, 10.07, 11.788], [6.184, 1.231, 9.805], [7.331, 5.355, 7.087], [2.94, 9.799, 16.167], [8.602, 1.874, 5.499], [3.823, 3.7, 10.01], [1.222, 7.476, 7.762], [6.362, 3.542, 5.438], [3.753, 7.246, 6.863], [2.174, 0.802, 6.653], [4.702, 6.395, 11.308], [5.979, 4.816, 6.368], [10.334, 9.829, 8.247], [5.356, 10.391, 7.537], [4.13, 4.898, 8.965], [1.809, 9.721, 6.624], [3.339, 7.209, 11.167], [3.889, 3.496, 11.634], [3.577, 0.885, 5.832], [9.364, 0.942, 10.252], [4.864, 2.216, 11.913], [10.188, 8.737, 12.347], [8.545, 7.534, 8.218], [7.545, 5.44, 21.962], [4.344, 6.576, 14.726], [2.293, 6.559, 22.258], [2.462, 6.769, 20.12], [4.101, 7.117, 17.835], [9.295, 1.308, 22.26], [9.468, 9.256, 19.43], [7.543, 7.966, 21.77], [3.555, 1.913, 17.74], [4.043, 3.975, 23.358], [4.035, 2.719, 21.775], [5.794, 7.932, 23.721], [2.293, 1.31, 22.26], [8.62, 1.152, 16.221], [5.795, 6.558, 22.253], [4.043, 9.224, 23.356], [2.296, 5.125, 23.788], [4.328, 9.981, 18.359], [4.353, 4.501, 18.912], [0.54, 7.966, 21.772], [7.606, 8.322, 19.626], [2.306, 10.489, 17.936], [3.888, 2.687, 19.675], [5.797, 5.124, 23.782], [0.542, 2.716, 21.777], [9.012, 9.015, 16.069], [5.831, 0.182, 17.293], [5.795, 1.308, 22.258], [9.294, 2.68, 23.73], [2.291, 7.932, 23.728], [5.794, 10.372, 23.785], [2.295, 10.374, 23.786], [4.043, 0.193, 21.966], [7.543, 2.716, 21.774], [7.277, 4.614, 19.086], [9.152, 5.548, 18.14], [7.627, 2.745, 19.659], [0.49, 2.456, 19.623], [4.218, 8.348, 19.718], [5.68, 6.75, 20.036], [5.916, 9.239, 20.146], [0.544, 9.221, 23.357], [7.544, 9.22, 23.355], [9.295, 10.371, 23.787], [8.643, 4.166, 16.697], [2.229, 9.205, 19.501], [5.548, 1.693, 15.856], [9.352, 10.382, 17.545], [9.244, 6.776, 20.071], [7.544, 0.191, 21.968], [2.485, 5.49, 18.475], [5.884, 5.724, 18.264], [9.293, 7.929, 23.724], [0.547, 7.98, 19.595], [2.338, 1.403, 20.108], [7.546, 3.974, 23.355], [5.729, 1.942, 20.166], [9.293, 5.123, 23.784], [2.632, 4.601, 16.617], [0.544, 3.972, 23.361], [0.652, 9.096, 17.426], [5.793, 2.683, 23.726], [4.648, 4.937, 12.147], [0.544, 0.189, 21.967], [0.546, 5.438, 21.968], [2.293, 2.683, 23.732], [9.296, 6.557, 22.255], [4.035, 7.968, 21.772], [7.421, 6.304, 14.506], [4.043, 5.442, 21.967], [7.526, 6.968, 18.011], [7.438, 9.84, 18.107], [1.737, 5.713, 12.508], [3.9, 8.076, 15.935], [7.396, 3.611, 14.305], [7.396, 2.712, 16.107], [2.409, 5.362, 14.516], [0.187, 7.978, 15.696], [4.13, 3.188, 16.278], [0.56, 1.152, 18.042], [0.628, 6.349, 18.352], [1.991, 3.86, 19.464], [0.378, 4.332, 13.868], [3.967, 3.828, 14.409], [5.744, 4.426, 16.557], [5.76, 9.051, 15.938], [9.909, 7.96, 13.784], [9.205, 1.496, 20.125], [9.058, 4.972, 14.713], [6.903, 1.973, 17.979], [5.779, 5.06, 14.292], [9.655, 3.851, 19.176], [9.826, 6.277, 16.204], [7.511, 8.318, 14.829]]}, "structure_after_r2SCAN": {"cell_angstrom": [10.5, 10.5, 29.0], "elements": "O O O O Si O O Si Si Si O O Si O O O O Si Si O O O O O Si Si O Si O O O O O Si Si Si O Si Si Si Si O O O O O O Si O O O O O O O O O O Si Si Si O O Si O O Si O O O Si O O O Hf O O Hf O O O Hf O O Hf O Hf Hf O O O O Hf Hf Hf O O O Hf Hf O O O O O O O Hf Hf Hf Hf O O Hf Hf O O O O Hf O O Hf Hf O Hf O Hf O O O Hf O O O O O O Hf O O O O O O Sn O Sn In Sn Sn O O O O O O O O O In O In O O In", "tags": "0100101111100111011011101001101010000000011100100110101000010000011011102121121212222122211211122112222222111111122211111211211212121212222212111111111111111111111111", "positions_angstrom": [[6.782, 2.084, 7.451], [9.471, 8.35, 10.839], [2.41, 1.189, 8.249], [6.141, 0.869, 5.212], [1.749, 6.899, 11.438], [6.708, 7.78, 6.48], [5.592, 7.334, 12.143], [10.385, 0.93, 11.452], [10.274, 5.417, 9.74], [6.495, 8.665, 11.766], [2.295, 3.203, 12.036], [4.824, 8.987, 5.333], [7.979, 6.825, 6.898], [1.799, 6.828, 15.448], [5.071, 5.955, 9.777], [0.865, 6.538, 10.147], [10.348, 5.186, 8.133], [2.395, 0.349, 9.641], [8.447, 7.543, 9.853], [9.706, 1.882, 7.854], [1.293, 0.846, 10.673], [7.559, 8.831, 12.93], [8.785, 5.97, 10.175], [5.014, 4.557, 7.649], [5.156, 0.871, 11.0], [10.426, 5.354, 6.518], [1.465, 5.712, 6.066], [0.71, 3.687, 12.152], [2.163, 9.302, 9.249], [2.702, 5.34, 8.344], [0.098, 4.168, 10.712], [10.083, 3.88, 5.962], [10.373, 2.275, 12.301], [9.359, 0.531, 8.688], [7.016, 2.098, 5.839], [4.957, 0.007, 5.94], [5.346, 5.989, 5.39], [6.513, 0.741, 8.308], [1.21, 9.049, 7.972], [5.143, 7.518, 6.0], [9.977, 2.309, 6.308], [7.032, 8.215, 10.288], [10.131, 10.236, 12.514], [1.258, 8.29, 12.07], [9.336, 6.486, 6.023], [7.905, 10.429, 8.327], [3.776, 0.442, 10.37], [2.366, 6.455, 7.217], [0.948, 1.643, 5.973], [5.668, 10.057, 11.77], [6.159, 1.222, 9.797], [7.331, 5.355, 7.087], [2.695, 9.429, 15.941], [8.602, 1.874, 5.499], [3.814, 3.665, 9.96], [1.222, 7.476, 7.762], [6.362, 3.542, 5.438], [3.753, 7.246, 6.863], [2.174, 0.802, 6.653], [4.652, 6.366, 11.282], [5.979, 4.816, 6.368], [10.334, 9.829, 8.247], [5.356, 10.391, 7.537], [4.13, 4.898, 8.965], [1.809, 9.721, 6.624], [3.287, 7.148, 11.068], [3.826, 3.437, 11.576], [3.577, 0.885, 5.832], [9.292, 0.88, 10.259], [4.85, 2.209, 11.887], [10.178, 8.636, 12.291], [8.545, 7.534, 8.218], [7.271, 4.908, 21.639], [4.182, 6.252, 14.564], [2.019, 6.027, 21.935], [2.189, 6.261, 19.816], [3.862, 6.667, 17.585], [9.022, 0.776, 21.936], [9.185, 8.758, 19.172], [7.269, 7.434, 21.446], [3.458, 1.431, 17.433], [3.77, 3.443, 23.035], [3.761, 2.187, 21.452], [5.52, 7.4, 23.398], [2.019, 0.778, 21.937], [8.427, 0.697, 15.926], [5.522, 6.026, 21.93], [3.769, 8.692, 23.033], [2.022, 4.593, 23.465], [4.051, 9.519, 18.134], [4.104, 4.043, 18.649], [0.267, 7.434, 21.449], [7.315, 7.851, 19.327], [2.038, 10.044, 17.732], [3.644, 2.226, 19.364], [5.523, 4.592, 23.459], [0.268, 2.184, 21.454], [8.761, 8.542, 15.951], [5.524, -0.171, 17.083], [5.521, 0.776, 21.935], [9.021, 2.148, 23.407], [2.017, 7.4, 23.405], [5.52, 9.84, 23.462], [2.021, 9.842, 23.463], [3.769, -0.339, 21.643], [7.269, 2.184, 21.451], [7.027, 4.171, 18.798], [8.88, 5.093, 17.85], [7.382, 2.297, 19.349], [0.223, 1.995, 19.314], [3.948, 7.869, 19.438], [5.432, 6.264, 19.751], [5.64, 8.749, 19.892], [0.27, 8.689, 23.034], [7.271, 8.688, 23.032], [9.021, 9.839, 23.463], [8.43, 3.715, 16.39], [1.962, 8.715, 19.268], [5.356, 1.266, 15.52], [9.074, 9.965, 17.332], [8.962, 6.274, 19.754], [7.271, -0.341, 21.645], [2.232, 5.012, 18.172], [5.622, 5.266, 17.976], [9.019, 7.397, 23.401], [0.282, 7.496, 19.292], [2.086, 0.909, 19.756], [7.272, 3.442, 23.032], [5.471, 1.429, 19.819], [9.019, 4.591, 23.461], [2.428, 4.079, 16.345], [0.271, 3.44, 23.038], [0.409, 8.663, 17.238], [5.519, 2.151, 23.403], [4.57, 4.888, 12.091], [0.271, -0.343, 21.644], [0.272, 4.906, 21.645], [2.019, 2.151, 23.408], [9.022, 6.025, 21.932], [3.762, 7.436, 21.449], [7.249, 5.966, 14.236], [3.769, 4.91, 21.644], [7.237, 6.524, 17.683], [7.134, 9.471, 17.89], [1.722, 5.622, 12.413], [3.662, 7.721, 15.746], [7.219, 3.241, 14.013], [7.217, 2.244, 15.761], [2.277, 5.054, 14.359], [-0.031, 7.569, 15.516], [3.948, 2.731, 15.939], [0.308, 0.722, 17.74], [0.371, 5.853, 18.073], [1.736, 3.371, 19.136], [0.27, 4.222, 13.694], [3.816, 3.506, 14.13], [5.519, 3.995, 16.284], [5.494, 8.708, 15.746], [9.844, 7.73, 13.615], [8.938, 0.995, 19.78], [8.854, 4.601, 14.451], [6.685, 1.584, 17.647], [5.62, 4.722, 14.1], [9.376, 3.369, 18.875], [9.564, 5.882, 15.964], [7.23, 7.947, 14.714]]}, "run_times": ["melt and quench of 2 cells with the learned potential PET-MAD, 64 runs (166 atoms): 2,500 to 6,075 s each on 4 vCPUs (AMD EPYC, Intel Xeon).", "r²SCAN relaxation, 127 runs (166 atoms): 131 to 1,155 s each on 16 vCPUs (AMD EPYC, Intel Xeon).", "HSE06 single point, 4 runs (166 atoms): 437 to 1,219 s each on 16 vCPUs (AMD EPYC, Intel Xeon)."]}